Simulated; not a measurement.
{"formula": "FeMo2S4", "space_group": "C2/c", "property": "surface energy and band edges", "of": {"face": "(0 0 1)", "termination": "half a plane of Fe, with S at 1.22 Å beneath it as cut"}, "method": {"name": "r²SCAN on a slab, with HSE06 for the band edges that are marked so", "program": "dft", "known_error": "Magnets with a gap are untested, and on ten faces of other crystals ionisation energies were on average 0.8 eV too low in r²SCAN and 0.4 eV off in HSE06, and up to 1.7 and 1.1 too low."}, "notes": ["The slab was started in the crystal's magnetic order, and no other was tried at the face.", "The moments are sizes, for each element's outermost atoms, however deep those lie. Each is within a sphere whose radius is about 0.4 of its atom's shortest bond, so a change in that bond at the face changes the value by that alone.", "The cut leaves half of one plane on each side, and a face that ends in a whole plane can have very different values.", "The cut breaks 15.4 Fe–S (2.39 to 2.51 Å) bonds per nm², besides 5.1 Fe–Mo (3.07 to 3.08 Å) contacts, for the two new faces together.", "The slab's atoms weren't shaken in DFT, so any distortion that orders the orbitals at the face may have been missed. In our tests with a U on six faces whose ions have a choice of orbitals, shaking lowered two surface energies, by 12 and 23%.", "The slab is bare and stoichiometric. A learned potential (PET-OMat) chose its cut and starting positions, from which r²SCAN relaxed it, with its middle held. A reconstruction may have been missed.", "The remaining notes are on the crystal's structure and ground state.", "r²SCAN's large moments can open a gap in a chalcogenide or pnictide of Fe, Co or Ni that is really a metal, as FeSe is, though a real gap may also be over twice as wide.", "r²SCAN can choose the wrong magnetic order, or give one to a crystal that really has none.", "r²SCAN puts the magnetic metals Cr, Fe and Co too low in energy beside many of their compounds, so this crystal's energy above the hull may be too high."], "structure": {"cell": {"a": 11.9, "b": 6.557, "c": 13.024, "beta": 114.92}, "sites": [["Fe", "8f", 0.241, 0.1232, 0.2496], ["Mo", "8f", 0.0897, 0.1512, 0.9923], ["Mo", "8f", 0.0985, 0.4009, 0.4939], ["S", "8f", 0.0177, 0.1283, 0.1344], ["S", "8f", 0.0387, 0.3807, 0.6466], ["S", "8f", 0.2348, 0.133, 0.8872], ["S", "8f", 0.2471, 0.3797, 0.3948]], "relaxed_in": "r²SCAN", "starting_structure": "a measured one from the Crystallography Open Database", "slab": {"atoms": 56, "thickness_A": 23.6, "surface_cell": {"a": 6.56, "b": 6.79, "gamma": 61.1}}}, "values": {"surface_energy_J_per_m2": 0.68, "ionisation_energy_eV": 3.82, "electron_affinity_eV": 3.52, "ionisation_energy_hse06_eV": 3.98, "electron_affinity_hse06_eV": 2.87, "gap_at_face_eV": 0.3, "tensile_surface_stress_averaged_over_directions_N_per_m": -0.2, "outer_atoms_move_out_from_slab_middle_A": {"Fe": -0.51}, "moment_within_spheres_of_topmost_atoms_μB": {"Fe": 3.06}, "their_moment_within_spheres_in_the_crystal_μB": {"Fe": 3.18}}, "ground_state": {"method": "r²SCAN", "program": "dft", "energy_above_hull_meV_per_atom": 69, "magnetic_order": "antiferromagnetic"}, "notes_on_the_results": {"notes": ["The remaining notes are on the crystal's structure and ground state.", "The crystal's relaxation began in space group Cc with 28 atoms in the primitive cell, and ended within 0.03 Å of the higher symmetry of space group C2/c."]}, "run_times": {"this_property": ["The learned potential PET-OMat, first guess at the structure, which DFT may not use (28 atoms): 12 s on 4 vCPUs (AMD EPYC).", "The learned potential PET-OMat, screening and relaxations of candidate slabs, 4 runs: from 1.7 min (at most 96 atoms, 1 face) to 6.0 min (at most 96 atoms, 12 faces) on 16 vCPUs (AMD EPYC), summing to 14 min.", "r²SCAN relaxation in a fixed cell, 6 runs (spin-polarised, cell with vacuum): from 2.3 min (56 atoms, 16 k-points, 4 steps) to 7.2 min (112 atoms, 8 k-points, 5 steps) on 16 vCPUs (AMD EPYC), summing to 23 min.", "r²SCAN single point, 15 runs (spin-polarised): from 28 s (28 atoms, 9 k-points, cell with vacuum) to 21 min (84 atoms, 45 k-points, cell with vacuum) on 16 vCPUs, summing to 65 min.", "r²SCAN single point with band energies, 4 runs (spin-polarised): from 44 s (28 atoms, 50 k-points, bands at 1 k-point) to 8.9 min (112 atoms, 15 k-points, bands at 14 k-points, cell with vacuum) on 16 vCPUs (AMD EPYC), summing to 20 min.", "r²SCAN single point with band energies (28 atoms, 15 k-points, bands at 1 k-point, spin-polarised): 39 s on 4 vCPUs (AMD EPYC).", "HSE06 single point with band energies (28 atoms, 15 k-points, bands at 4 k-points, spin-polarised): 3.1 min on 16 vCPUs (AMD EPYC).", "HSE06 single point (84 atoms, 6 k-points, spin-polarised, cell with vacuum): 10 min on 32 vCPUs (AMD EPYC).", "HSE06 single point, 2 runs (spin-polarised, cell with vacuum): 2.4 min (28 atoms, 9 k-points) and 13 min (56 atoms, 6 k-points) on 16 vCPUs (AMD EPYC).", "Together these used 43 vCPU-hours.", "These runs were for 3 cuts of its faces together."]}}